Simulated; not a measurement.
{"formula": "Mn4(PO4)3", "space_group": "Cc", "property": "electric field gradients and quadrupole couplings", "method": {"name": "r²SCAN+U (U = 1.7 eV on Mn)", "program": "dft", "known_error": "In our tests on 74 crystals, none a known magnet or with a U, 83 quadrupole couplings lay typically 10% from the measured ones, but small ones can be far off, and in four salts with nearly degenerate d orbitals Fe's Mössbauer splittings were mostly 1.6 to 3 times too large."}, "notes": ["The gradients are for atoms at rest. Vzz is the tensor's principal value of largest size. A coupling is the size of eQVzz/h, for the isotope's tabulated quadrupole moment Q (Stone, IAEA, INDC(NDS)-0833, 2021). A site's number counts its element's sites in the structure's order.", "The gradients are those of the magnetic state, whose order, uneven filling of the orbitals or slight distortion can give a site a gradient or an asymmetry that the structure's symmetry forbids. Where it makes a site's atoms differ, the largest is given. An NQR line leaves out the hyperfine field of that order, which would split it.", "The remaining notes are on the crystal's structure and ground state.", "In our tests on oxides of divalent Mn or Ni, the gap in r²SCAN with a U was mostly too narrow, by up to 1.8 eV.", "r²SCAN+U can choose the wrong magnetic order, or give one to a crystal that really has none."], "caution": "Some of these results are doubtful; see the notes after them.", "structure": {"cell": {"a": 12.279, "b": 12.614, "c": 6.446, "beta": 115.66}, "sites": [["Mn", "4a", 0, 0.0074, 0], ["Mn", "4a", 0.0177, 0.252, 0.2028], ["Mn", "4a", 0.2342, 0.3462, 0.0739], ["Mn", "4a", 0.3024, 0.1409, 0.8202], ["P", "4a", 0.0162, 0.2054, 0.6985], ["P", "4a", 0.2569, 0.3981, 0.5809], ["P", "4a", 0.2708, 0.1198, 0.297], ["O", "4a", 0.0569, 0.2776, 0.9089], ["O", "4a", 0.1101, 0.1264, 0.6864], ["O", "4a", 0.1344, 0.1114, 0.2434], ["O", "4a", 0.1934, 0.34, 0.3471], ["O", "4a", 0.2009, 0.5082, 0.5573], ["O", "4a", 0.2379, 0.3316, 0.7607], ["O", "4a", 0.2822, 0.1996, 0.1186], ["O", "4a", 0.3174, 0.0155, 0.2559], ["O", "4a", 0.3452, 0.1667, 0.537], ["O", "4a", 0.3958, 0.4088, 0.6527], ["O", "4a", 0.4226, 0.3758, 0.2138], ["O", "4a", 0.4687, 0.2278, 0.979]], "relaxed_in": "r²SCAN+U (U = 1.7 eV on Mn)", "starting_structure": "a calculated one from the Materials Project"}, "values": {"sites": {"Mn1": {"Vzz_1e21_V_per_m2": 5.12, "asymmetry": 0.64, "Vzz_axis": "at 74° to its shortest bond (to O)", "isotope": "55Mn", "quadrupole_coupling_size_MHz": 40.8, "highest_NQR_line_MHz": 11.5}, "Mn2": {"Vzz_1e21_V_per_m2": 5.07, "asymmetry": 0.96, "Vzz_axis": "at 80° to its shortest bond (to O)", "isotope": "55Mn", "quadrupole_coupling_size_MHz": 40.4, "highest_NQR_line_MHz": 10.8}, "Mn3": {"Vzz_1e21_V_per_m2": 4.52, "asymmetry": 0.61, "Vzz_axis": "towards a neighbouring O", "isotope": "55Mn", "quadrupole_coupling_size_MHz": 36.1, "highest_NQR_line_MHz": 10.2}, "Mn4": {"Vzz_1e21_V_per_m2": 5.13, "asymmetry": 0.28, "Vzz_axis": "at 63° to its shortest bond (to O)", "isotope": "55Mn", "quadrupole_coupling_size_MHz": 40.9, "highest_NQR_line_MHz": 12.1}, "P1": {"Vzz_1e21_V_per_m2": 2.63, "asymmetry": 0.37}, "P2": {"Vzz_1e21_V_per_m2": -1.32, "asymmetry": 0.89}, "P3": {"Vzz_1e21_V_per_m2": 3.03, "asymmetry": 0.84}, "O1": {"Vzz_1e21_V_per_m2": 9.16, "asymmetry": 0.55, "isotope": "17O", "quadrupole_coupling_size_MHz": 5.67, "highest_NQR_line_MHz": 1.62}, "O2": {"Vzz_1e21_V_per_m2": 8.25, "asymmetry": 0.68, "isotope": "17O", "quadrupole_coupling_size_MHz": 5.1, "highest_NQR_line_MHz": 1.42}, "O3": {"Vzz_1e21_V_per_m2": 9.14, "asymmetry": 0.32, "isotope": "17O", "quadrupole_coupling_size_MHz": 5.66, "highest_NQR_line_MHz": 1.66}, "O4": {"Vzz_1e21_V_per_m2": 9.33, "asymmetry": 0.95, "isotope": "17O", "quadrupole_coupling_size_MHz": 5.78, "highest_NQR_line_MHz": 1.54}, "O5": {"Vzz_1e21_V_per_m2": 10.8, "asymmetry": 0.28, "isotope": "17O", "quadrupole_coupling_size_MHz": 6.68, "highest_NQR_line_MHz": 1.97}, "O6": {"Vzz_1e21_V_per_m2": 9.6, "asymmetry": 0.44, "isotope": "17O", "quadrupole_coupling_size_MHz": 5.94, "highest_NQR_line_MHz": 1.72}, "O7": {"Vzz_1e21_V_per_m2": -9.67, "asymmetry": 0.9, "isotope": "17O", "quadrupole_coupling_size_MHz": 5.99, "highest_NQR_line_MHz": 1.61}, "O8": {"Vzz_1e21_V_per_m2": 8.47, "asymmetry": 0.35, "isotope": "17O", "quadrupole_coupling_size_MHz": 5.24, "highest_NQR_line_MHz": 1.54}, "O9": {"Vzz_1e21_V_per_m2": 9.37, "asymmetry": 0.57, "isotope": "17O", "quadrupole_coupling_size_MHz": 5.8, "highest_NQR_line_MHz": 1.65}, "O10": {"Vzz_1e21_V_per_m2": 8.66, "asymmetry": 0.3, "isotope": "17O", "quadrupole_coupling_size_MHz": 5.36, "highest_NQR_line_MHz": 1.58}, "O11": {"Vzz_1e21_V_per_m2": 8.05, "asymmetry": 0.53, "isotope": "17O", "quadrupole_coupling_size_MHz": 4.98, "highest_NQR_line_MHz": 1.42}, "O12": {"Vzz_1e21_V_per_m2": 9.2, "asymmetry": 0.44, "isotope": "17O", "quadrupole_coupling_size_MHz": 5.7, "highest_NQR_line_MHz": 1.65}}}, "ground_state": {"method": "r²SCAN+U", "program": "dft", "energy_above_hull_meV_per_atom": 12, "magnetic_order": "ferrimagnetic", "kind_of_order_is_decided_in_this_method": false}, "notes_on_the_results": {"notes": ["By Löwdin's projections, Mn1's d orbitals hold 5.20 electrons, and dxy + dx²−y² − (dxz + dyz)/2 − dz² is +0.03, with z along the axis of Vzz; Mn2's d orbitals hold 5.18 electrons, and dxy + dx²−y² − (dxz + dyz)/2 − dz² is +0.03, with z along the axis of Vzz; Mn4's d orbitals hold 5.18 electrons, and dxy + dx²−y² − (dxz + dyz)/2 − dz² is +0.03, with z along the axis of Vzz. These counts move charge from anions to cations, so they compare only between sites with like neighbours, and to about 0.03 electron. A positive imbalance makes Vzz more positive, but uneven p orbitals, which aren't counted, often outweigh it.", "Where the asymmetry is near 1, Vzz's sign and axis say little.", "The remaining notes are on the crystal's structure and ground state.", "The crystal's relaxation moved far from the starting structure.", "The magnetic order is undecided, since the lowest states are too close to rank with confidence.", "The electrons with a U may settle in several states, and this is the lowest that a search found in this cell."]}, "run_times": {"this_property": ["r²SCAN+U single point with electric field gradients (38 atoms, 90 k-points, spin-polarised): 2.8 min on 16 vCPUs (AMD EPYC).", "r²SCAN+U single point (38 atoms, 90 k-points, spin-polarised): 3.3 min on 16 vCPUs (AMD EPYC).", "Together these used 97 vCPU-minutes."]}}